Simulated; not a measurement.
{"formula": "BiSbAs", "space_group": "C2/m", "property": "electric field gradients and quadrupole couplings", "method": {"name": "r²SCAN+rVV10", "program": "dft", "known_error": "In our tests on 74 crystals, 83 quadrupole couplings of various elements lay typically 10% from the measured ones, and within 25% four times in five, though small ones can be far off."}, "notes": ["The gradients are for atoms at rest. Vzz is the tensor's principal value of largest size. A coupling is the size of eQVzz/h, for the isotope's tabulated quadrupole moment Q (Stone, IAEA, INDC(NDS)-0833, 2021, and for Bi arXiv:2503.19488). The gradients are calculated with harder PAW data than usual, which can change the gradients at elements other than Bi by about a tenth.", "Spin–orbit coupling is left out, which can move the gradients at and beside Bi and Sb. In our tests it moved some heavy elements' by next to nothing, and Bi's in Bi₂Se₃ by over half."], "caution": "Some of these results are doubtful; see the notes after them.", "values": {"sites": {"Bi": {"Vzz_1e21_V_per_m2": -27.9, "asymmetry": 0.45, "Vzz_axis": "towards a neighbouring Bi", "isotope": "209Bi", "quadrupole_coupling_size_MHz": 285, "highest_NQR_line_MHz": 46.6}, "Sb": {"Vzz_1e21_V_per_m2": 6.58, "asymmetry": 0.97, "isotope": "121Sb", "quadrupole_coupling_size_MHz": 86.4, "highest_NQR_line_MHz": 23.0}, "As": {"Vzz_1e21_V_per_m2": 6.7, "asymmetry": 0.84, "isotope": "75As", "quadrupole_coupling_size_MHz": 50.4, "highest_NQR_line_MHz": 28.0}}}, "structure": {"cell": {"a": 18.969, "b": 4.214, "c": 4.475, "beta": 96.88}, "sites": [["Bi", "4i", 0.0813, 0, 0.0649], ["Sb", "4i", 0.2594, 0, 0.285], ["As", "4i", 0.402, 0, 0.3415]], "relaxed_in": "r²SCAN+rVV10", "starting_structure": "a calculated one from the Alexandria database"}, "ground_state": {"method": "r²SCAN+rVV10", "program": "dft", "energy_above_hull_meV_per_atom": 37, "magnetic_order": "none"}, "notes_on_the_results": {"notes": ["By Löwdin's projections, Bi's p orbital along the axis of Vzz holds 1.04 electrons, and the two across it 0.91 each on average. These counts move charge from anions to cations, so they compare only between sites with like neighbours, and to about 0.03 electron. In our tests an imbalance of under 0.2 electron followed the gradient poorly.", "At Sb and As, a coarser mesh of k-points may change the gradient by up to a quarter, or by 0.04 × 10²¹ V/m² where it is small.", "Where the asymmetry is near 1, Vzz's sign and axis say little.", "The remaining notes are on the crystal's structure and ground state.", "Spin–orbit coupling takes the ground state's density of states at the Fermi level from 0.11 to 0.08 per eV per atom."]}, "run_times": {"this_property": ["r²SCAN+rVV10 single point with electric field gradients, 2 runs (6 atoms, 800 eV cutoff): 43 s (1,050 k-points) and 1.7 min (2,500 k-points) on 16 vCPUs (Intel Xeon).", "r²SCAN+rVV10 single point (6 atoms, 512 k-points): 14 s on 16 vCPUs (Intel Xeon).", "Together these used 43 vCPU-minutes."]}}